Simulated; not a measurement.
{"formula": "Gd2W4O15", "space_group": "P-1", "property": "surface energy and band edges", "of": {"face": "(0 1 0)", "termination": "O, with O at 0.14 Å and W at 0.51 Å beneath it as cut"}, "method": {"name": "r²SCAN on a slab, with HSE06 for the band edges that are marked so", "program": "dft", "known_error": "Magnets with a gap are untested, and on ten faces of other crystals ionisation energies were on average 0.8 eV too low in r²SCAN and 0.4 eV off in HSE06, and up to 1.7 and 1.1 too low."}, "notes": ["The slab was started in the crystal's magnetic order, and no other was tried at the face.", "The band edges are the crystal's own, and leave out the face's states in the gap.", "The moments are sizes, for each element's outermost atoms, however deep those lie. Each is within a sphere whose radius is about 0.4 of its atom's shortest bond, so a change in that bond at the face changes the value by that alone.", "The cut parts a slightly buckled plane of atoms, and a face that ends in the whole plane can have very different values.", "The cut breaks 7.2 Gd–O (2.31 to 2.37 Å) and 4.8 W–O (1.81 to 2.56 Å) bonds per nm², for the two new faces together.", "The slab's atoms weren't shaken in DFT, so any distortion that orders the orbitals at the face may have been missed. In our tests with a U on six faces whose ions have a choice of orbitals, shaking lowered two surface energies, by 12 and 23%.", "The slab is bare and stoichiometric. A learned potential (PET-OMat, with Tb for Gd) chose its cut and starting positions, from which r²SCAN relaxed it, with its middle held. A reconstruction may have been missed.", "The values leave out spin–orbit coupling.", "The remaining notes are on the crystal's structure and ground state.", "In a wide-gap oxide of Ti, V, Nb, Ta, Mo or W, the gap in r²SCAN is typically 0 to 15% below the measured edge of absorption, by our tests.", "r²SCAN can choose the wrong magnetic order, or give one to a crystal that really has none."], "caution": "Some of these results are doubtful; see the notes after them.", "values": {"surface_energy_J_per_m2": 0.98, "ionisation_energy_eV": 7.98, "electron_affinity_eV": 3.93, "ionisation_energy_hse06_eV": 8.77, "electron_affinity_hse06_eV": 3.6, "gap_at_face_eV": 3.28, "filled_surface_states_above_valence_top_eV": 0.77, "tensile_surface_stress_averaged_over_directions_N_per_m": -0.2, "outer_atoms_move_out_from_slab_middle_A": {"O": 0.8}, "moment_within_spheres_of_topmost_atoms_μB": {"Gd": 6.71}, "their_moment_within_spheres_in_the_crystal_μB": {"Gd": 6.87}}, "structure": {"cell": {"a": 7.188, "b": 7.486, "c": 11.753, "alpha": 89.46, "beta": 83.36, "gamma": 83.78}, "sites": [["Gd", "2i", 0.1732, 0.0963, 0.2213], ["Gd", "2i", 0.2582, 0.5868, 0.78], ["W", "2i", 0.0666, 0.7662, 0.4811], ["W", "2i", 0.2206, 0.5816, 0.1274], ["W", "2i", 0.2715, 0.0813, 0.872], ["W", "2i", 0.4101, 0.3328, 0.4586], ["O", "2i", 0.0729, 0.4106, 0.181], ["O", "2i", 0.0882, 0.7338, 0.6296], ["O", "2i", 0.1164, 0.9684, 0.4054], ["O", "2i", 0.155, 0.9031, 0.8167], ["O", "2i", 0.1473, 0.7973, 0.1876], ["O", "2i", 0.1744, 0.2711, 0.5424], ["O", "2i", 0.1983, 0.1131, 0.0195], ["O", "2i", 0.1987, 0.578, 0.4135], ["O", "2i", 0.213, 0.6013, 0.9787], ["O", "2i", 0.2279, 0.2897, 0.8011], ["O", "2i", 0.3737, 0.2452, 0.324], ["O", "2i", 0.4202, 0.5021, 0.5998], ["O", "2i", 0.453, 0.5098, 0.1538], ["O", "2i", 0.4251, 0.827, 0.496], ["O", "2i", 0.4851, -0.0125, 0.1493]], "relaxed_in": "r²SCAN", "starting_structure": "a calculated one from the Materials Project", "slab": {"atoms": 126, "thickness_A": 22.3, "surface_cell": {"a": 7.19, "b": 11.75, "gamma": 96.6}}}, "ground_state": {"method": "r²SCAN", "program": "dft", "energy_above_hull_meV_per_atom": 29, "magnetic_order": "antiferromagnetic", "kind_of_order_is_decided_in_this_method": false}, "notes_on_the_results": {"notes": ["Relaxing forms new W–O bonds of 1.92 Å in place of severed ones.", "It moves O atoms by up to 2.5 Å, so the values are of a face that has rearranged, and may no longer end as it was cut.", "Another cut of this face, which the learned potential puts about as low or lower, wasn't calculated to the end or failed a check.", "The remaining notes are on the crystal's structure and ground state.", "The crystal's relaxation moved far from the starting structure.", "The magnetic order is undecided, since the lowest states are too close to rank with confidence."]}, "run_times": {"this_property": ["The learned potential PET-OMat, first guess at the structure, which DFT may not use (42 atoms): 17 s on 4 vCPUs (AMD EPYC).", "The learned potential PET-OMat, screening and relaxations of candidate slabs, 4 runs: from 4.0 min (at most 96 atoms, 1 face) to 21 min (at most 200 atoms, 7 faces) on 16 vCPUs, summing to 43 min.", "r²SCAN relaxation in a fixed cell, 5 runs (spin-polarised, cell with vacuum): from 2.8 min (42 atoms, 9 k-points, 9 steps) to 13 min (84 atoms, 6 k-points, 18 steps) on 16 vCPUs (Intel Xeon), summing to 42 min.", "r²SCAN single point, 12 runs (spin-polarised): from 23 s (42 atoms, 4 k-points, cell with vacuum) to 6.6 min (42 atoms, 360 k-points) on 16 vCPUs, summing to 27 min.", "r²SCAN single point (126 atoms, 40 k-points, spin-polarised, cell with vacuum): 30 min on 32 vCPUs (Intel Xeon).", "r²SCAN single point with band energies, 4 runs (spin-polarised): from 34 s (42 atoms, 12 k-points, bands at 1 k-point) to 11 min (126 atoms, 6 k-points, bands at 17 k-points, cell with vacuum) on 16 vCPUs, summing to 15 min.", "HSE06 single point with band energies (42 atoms, 12 k-points, bands at 6 k-points, spin-polarised): 3.6 min on 32 vCPUs (Intel Xeon).", "HSE06 single point, 2 runs (4 k-points, spin-polarised, cell with vacuum): 5.2 min (42 atoms) and 11 min (84 atoms) on 16 vCPUs (Intel Xeon).", "Together these used 56 vCPU-hours.", "These runs were for 4 cuts of its faces together."]}}